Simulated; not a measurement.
{"formula": "SiAs2", "space_group": "Pbam", "property": "Seebeck coefficient against doping and temperature", "of": {"carriers": "electrons"}, "method": {"name": "Boltzmann equation at a constant relaxation time, on HSE06's bands with spin–orbit coupling, as our own script fitted them to its levels and r²SCAN's", "program": "The DFT code and BoltzTraP2 26.3.1", "known_error": "In our only tests with gaps over 1 eV in r²SCAN, on three oxides and TiCoSb, whose gaps reach 2.2 eV, it fell short of all 14 measured coefficients, typically by a third. Our checks add no k-points between the lines that a note describes, so a value can occasionally be off by several times what they show, above all where many bands cross near an edge, as in a supercell."}, "notes": ["Each mass is that of one parabolic band with as many electrons and the same conductivity or Seebeck coefficient.", "The values without an axis are for grains of all orientations side by side.", "While one sign of carrier conducts, the coefficient depends on how the relaxation time changes with energy, and not on its length. The second set of values has scattering in proportion to the density of states, which in doped crystals missed measurements by more, nearly always falling short, and sometimes had the wrong sign.", "Doping only moves the Fermi level in the static crystal's bands, which is crude at 10²¹ per cm³. Phonon drag and polarons are left out, and whether the crystal can be so doped or so heated isn't calculated.", "The remaining notes are on the crystal's structure and ground state.", "The gap in r²SCAN+rVV10 is typically 20 to 30% too narrow, by our tests."], "structure": {"cell": {"a": 10.171, "b": 15.047, "c": 3.65}, "sites": [["Si", "4g", 0.0918, 0.1462, 0], ["Si", "4h", 0.1897, 0.7641, 0.5], ["As", "4g", 0.1671, 0.2942, 0], ["As", "4g", 0.2277, 0.5449, 0], ["As", "4h", 0.0472, 0.8896, 0.5], ["As", "4h", 0.0983, 0.6141, 0.5]], "relaxed_in": "r²SCAN+rVV10", "starting_structure": "a calculated one from the Materials Project"}, "values": {"net_doping_per_cm3": [1e+18, 1e+19, 1e+20, 1e+21], "seebeck_coefficient_microvolt_per_K": {"300 K": [-454, -262, -117, -61], "600 K": [-597, -401, -226, -106], "900 K": [-684, -487, -298, -140]}, "seebeck_coefficient_with_scattering_by_density_of_states_microvolt_per_K": {"300 K": [-396, -201, -26, -31], "600 K": [-491, -294, -109, -44], "900 K": [-567, -370, -181, -73]}, "seebeck_coefficient_by_axis_microvolt_per_K": {"a": {"300 K": [-464, -271, -133, -70], "600 K": [-622, -426, -251, -110], "900 K": [-700, -502, -311, -136]}, "b": {"300 K": [-457, -263, -114, -61], "600 K": [-593, -397, -220, -99], "900 K": [-674, -477, -287, -128]}, "c": {"300 K": [-453, -260, -116, -58], "600 K": [-594, -398, -223, -107], "900 K": [-683, -486, -297, -144]}}, "conductivity_over_relaxation_time_1e18_per_ohm_m_s": {"300 K": [0.094, 0.93, 7.9, 41], "600 K": [0.067, 0.67, 6.0, 41], "900 K": [0.052, 0.51, 4.9, 39]}, "conductivity_over_relaxation_time_by_axis_1e18_per_ohm_m_s": {"a": {"300 K": [0.028, 0.28, 2.5, 19], "600 K": [0.023, 0.23, 2.2, 18], "900 K": [0.02, 0.2, 1.9, 17]}, "b": {"300 K": [0.04, 0.4, 3.4, 17], "600 K": [0.029, 0.28, 2.5, 16], "900 K": [0.021, 0.21, 2.0, 15]}, "c": {"300 K": [0.21, 2.1, 18, 88], "600 K": [0.15, 1.5, 13, 87], "900 K": [0.11, 1.1, 11, 85]}}, "undoped_seebeck_coefficient_microvolt_per_K": {"900 K": -224}, "undoped_seebeck_coefficient_with_scattering_by_density_of_states_microvolt_per_K": {"900 K": null}, "undoped_seebeck_coefficient_by_axis_microvolt_per_K": {"a": {"900 K": 418}, "b": {"900 K": null}, "c": {"900 K": -628}}, "undoped_conductivity_over_relaxation_time_1e18_per_ohm_m_s": {"900 K": 0.00078}, "undoped_conductivity_over_relaxation_time_by_axis_1e18_per_ohm_m_s": {"a": {"900 K": 0.00065}, "b": {"900 K": 0.0004}, "c": {"900 K": 0.0013}}, "undoped_carriers_of_each_sign_per_cm3": {"900 K": 8900000000000000.0}, "fermi_level_above_the_conduction_band_bottom_eV": {"300 K": [-0.07, -0.01, 0.09, 0.23], "600 K": [-0.22, -0.1, 0.03, 0.22], "900 K": [-0.4, -0.22, -0.04, 0.19]}, "conductivity_mass_in_electron_masses": {"300 K": [0.3, 0.3, 0.36, 0.68], "600 K": [0.42, 0.42, 0.47, 0.69], "900 K": [0.54, 0.55, 0.57, 0.72]}, "seebeck_mass_in_electron_masses": {"300 K": [0.74, 0.75, 0.94, 2.1], "600 K": [1.1, 1.1, 1.3, 1.9], "900 K": [1.5, 1.5, 1.5, 1.9]}, "highest_power_factor_over_relaxation_time_1e10_W_per_m_K2_s": {"300 K": 16, "600 K": 46, "900 K": 77}, "doping_at_that_power_factor_per_cm3": {"300 K": 7e+20, "600 K": 8e+20, "900 K": 1e+21}, "seebeck_coefficient_at_that_power_factor_microvolt_per_K": {"300 K": -71, "600 K": -117, "900 K": -143}, "with_a_coefficient_of_at_least_100_microvolt_per_K": {"highest_power_factor_over_relaxation_time_1e10_W_per_m_K2_s": {"300 K": 12}, "doping_at_that_power_factor_per_cm3": {"300 K": 2e+20}, "seebeck_coefficient_at_that_power_factor_microvolt_per_K": {"300 K": -101}}, "gap_of_these_bands_eV": 1.5}, "ground_state": {"method": "r²SCAN+rVV10", "program": "dft", "energy_above_hull_meV_per_atom": 0, "magnetic_order": "none"}, "notes_on_the_results": {"notes": ["The bands are r²SCAN's, corrected by a fit to HSE06's own levels at 36 k-points. Near the edges the fit misses a point that is left out of it by about 3 meV, on average.", "The bands have a gap of 1.50 eV, against a gap of 1.19 eV in r²SCAN with spin–orbit coupling.", "The sums count the calculated bands' states within 1.2 eV of the band edges, with BoltzTraP2's limit on the Fermi function's argument (fd._FD_XMAX) set to 60. For the second set, our script finds the mean squared velocity at each energy in bins of 0.005 meV, on up to eight randomly shifted k-meshes.", "BoltzTraP2 interpolated the bands from 1,142 k-points that symmetry leaves distinct, and misses further points near the edges by about 1 meV. The crystal's lattice planes lie up to 15.0 Å apart, so each k-point near a band edge was put on a line of 16 across the zone, at right angles to those planes. As a check, the sums were repeated with lines of half as many, and with a Fourier series that is smoother from one line to the next, each time with other random shifts. That changes the given tables of Seebeck coefficients and conductivities by 3% or less, with a coefficient's size taken as at least 86 μV/K and at most 500. Any that it changes by over 5%, or doesn't give, is null, as is an axis's coefficient wherever its conductivity is. So is any mass or power factor that rests on one, or itself changes by over 10%, or whose best doping isn't settled.", "The undoped values hang on the gap, and the coefficient above all on the assumption that electrons and holes have the same relaxation time. At 900 K they hold only for a perfect crystal, since a real one's defects can outnumber so few carriers. At 300 and 600 K so few carriers cross the gap that they aren't given.", "The highest power factor is sought among the dopings of 10¹⁷ to 10²¹ per cm³ that give the coefficient the carriers' own sign, and leave the Fermi level within 0.5 eV of the gap. At 300 K its coefficient is under 100 μV/K in size, so the carriers' own conduction of heat would leave a poor thermoelectric."]}, "run_times": {"this_property": ["r²SCAN single point (24 atoms, 20 k-points): 8 s on 16 vCPUs (AMD EPYC).", "r²SCAN single point (24 atoms, 72 k-points): 31 s on 4 vCPUs (Intel Xeon 6975P-C).", "r²SCAN single point with band energies, 3 runs (24 atoms, 20 k-points): from 23 s (bands at 15 k-points) to 31 s (bands at 7 k-points) on 4 vCPUs, summing to 84 s.", "r²SCAN+SOC single point with band energies, 26 runs (24 atoms, 20 k-points): from 29 s (bands at 6 k-points) to 5.9 min (bands at 54 k-points) on 16 vCPUs, summing to 50 min.", "Gaussian-process model of a hybrid's correction to the bands, 3 runs: 3 to 5 s each on 4 vCPUs (AMD EPYC), summing to 12 s.", "HSE06+SOC single point with band energies, 5 runs (24 atoms, 10 k-points, bands at 6 k-points, light settings): 2.8 to 8.8 min each on 32 vCPUs, summing to 21 min.", "BoltzTraP2, band interpolation and Boltzmann transport, 3 runs (24 atoms, 18 bands): from 22 s to 39 s (both of those: 1,142 irreducible k-points) on 4 vCPUs (AMD EPYC), summing to 91 s.", "Together these used 25 vCPU-hours."]}}